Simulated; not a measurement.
{"formula": "CaZn2Ga4", "space_group": "C2/m", "property": "electric field gradients and quadrupole couplings", "method": {"name": "r²SCAN", "program": "dft", "known_error": "In our tests on 74 crystals, 83 quadrupole couplings of various elements lay typically 10% from the measured ones, and within 25% four times in five, though small ones can be far off."}, "notes": ["The gradients are for atoms at rest. Vzz is the tensor's principal value of largest size. A coupling is the size of eQVzz/h, for the isotope's tabulated quadrupole moment Q (Stone, IAEA, INDC(NDS)-0833, 2021)."], "caution": "Some of these results are doubtful; see the notes after them.", "values": {"sites": {"Ca": {"Vzz_1e21_V_per_m2": -0.48, "asymmetry": 0.52, "isotope": "43Ca", "quadrupole_coupling_size_MHz": 0.478, "highest_NQR_line_MHz": 0.099}, "Zn": {"Vzz_1e21_V_per_m2": -6.09, "asymmetry": 0.42, "isotope": "67Zn", "quadrupole_coupling_size_MHz": 18.0, "highest_NQR_line_MHz": 5.22}, "Ga": {"Vzz_1e21_V_per_m2": 7.63, "asymmetry": 0.14, "Vzz_axis": "at 81° to its shortest bond (to Ga)", "isotope": "69Ga", "quadrupole_coupling_size_MHz": 31.5, "highest_NQR_line_MHz": 15.8}}}, "structure": {"cell": {"a": 9.643, "b": 6.541, "c": 4.679, "beta": 118.8}, "sites": [["Ca", "2a", 0, 0, 0], ["Zn", "4i", 0.4597, 0, 0.2081], ["Ga", "8j", 0.199, 0.1952, 0.693]], "relaxed_in": "r²SCAN", "starting_structure": "a calculated one from the Alexandria database"}, "ground_state": {"method": "r²SCAN", "program": "dft", "energy_above_hull_meV_per_atom": 90, "magnetic_order": "none"}, "notes_on_the_results": {"notes": ["Among the atoms of Ga, Vzz lies along 2 different directions.", "By Löwdin's projections, Ga's p orbital along the axis of Vzz holds 0.82 electrons, and the two across it 0.81 each on average. These counts move charge from anions to cations, so they compare only between sites with like neighbours, and to about 0.03 electron. In our tests an imbalance of under 0.2 electron followed the gradient poorly.", "At Ca and Zn, a coarser mesh of k-points may change the gradient by up to a quarter, or by 0.04 × 10²¹ V/m² where it is small."]}, "run_times": {"this_property": ["r²SCAN single point with electric field gradients, 2 runs (7 atoms): 17 s (1,536 k-points) and 31 s (3,402 k-points) on 16 vCPUs (Intel Xeon).", "r²SCAN single point (7 atoms, 702 k-points): 12 s on 16 vCPUs (Intel Xeon).", "Together these used 16 vCPU-minutes."]}}